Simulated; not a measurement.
{"formula": "C3H6N8", "space_group": "P-1", "property": "band gap", "method": {"name": "HSE06, without phonons or spin–orbit coupling, but for the values that name the coupling", "program": "dft", "known_error": "In our tests on crystals of molecules or rare-gas atoms, HSE06's gap was 2 to 4.6 eV narrower than our G₀W₀'s and 3.8 narrower than one measured band gap, though 0.3 above one edge of absorption."}, "notes": ["HSE06's band edges were sought on its k-mesh, at points where the ground state's bands lie at or near their edges, and where its own levels pointed to a narrower gap. So a place that symmetry doesn't fix is usually taken from those bands, and is only rough.", "Coordinates of k are in the reciprocal axes of the conventional cell."], "structure": {"cell": {"a": 6.129, "b": 6.952, "c": 7.858, "alpha": 78.02, "beta": 68.63, "gamma": 63.84}, "sites": [["C", "2i", 0.0259, 0.1654, 0.2531], ["C", "2i", 0.2319, 0.2941, 0.7869], ["C", "2i", 0.3226, 0.247, 0.0433], ["H", "2i", 0.1736, 0.292, 0.5467], ["H", "2i", 0.2051, 0.953, 0.5414], ["H", "2i", 0.2391, 0.746, 0.1954], ["H", "2i", 0.2849, 0.8753, 0.7415], ["H", "2i", 0.4296, 0.3466, 0.5293], ["H", "2i", 0.4308, 0.4934, 0.2126], ["N", "2i", 0.0446, 0.2464, 0.9117], ["N", "2i", 0.109, 0.2171, 0.0704], ["N", "2i", 0.1909, 0.159, 0.3287], ["N", "2i", 0.1957, 0.8598, 0.6613], ["N", "2i", 0.2607, 0.3388, 0.6088], ["N", "2i", 0.3864, 0.2123, 0.1918], ["N", "2i", 0.3909, 0.6454, 0.2401], ["N", "2i", 0.4012, 0.3025, 0.8607]], "relaxed_in": "r²SCAN+rVV10", "starting_structure": "a measured one from the Crystallography Open Database"}, "values": {"band_gap_eV": 5.27, "gap_type": "indirect, but nearly direct", "valence_top_at": "zone-boundary point k = (0.5, 0.5, 0.5)", "conduction_bottom_at": "near k = (0.36, 0.48, −0.28)", "least_direct_gap_eV": 5.29, "least_direct_gap_at": "near k = (0.55, 0.47, 0.37)", "band_gap_with_spin_orbit_eV": 5.27}, "ground_state": {"method": "r²SCAN+rVV10", "program": "dft", "energy_above_hull_meV_per_atom": 246, "band_gap_eV": 4.33, "magnetic_order": "none"}, "notes_on_the_results": {"notes": ["At their nearest, the two edges' k-points lie 0.29 Å⁻¹ apart.", "Spin–orbit coupling doesn't change the gap in r²SCAN on this structure, and so is taken not to change HSE06's."]}, "run_times": {"this_property": ["HSE06 single point with band energies (34 atoms, 18 k-points, bands at 8 k-points): 15 s on 16 vCPUs (AMD EPYC).", "r²SCAN single point, 2 runs (34 atoms): 6 s (32 k-points) and 10 s (144 k-points) on 16 vCPUs (AMD EPYC).", "r²SCAN single point with band energies, 3 runs (34 atoms, 32 k-points): from 6 s (bands at 53 k-points) to 14 s (bands at 155 k-points) on 16 vCPUs (AMD EPYC), summing to 27 s.", "r²SCAN+SOC single point with band energies (34 atoms, 32 k-points, with a search for the band edges over many further k-points): 16 s on 16 vCPUs (AMD EPYC).", "Together these used 20 vCPU-minutes.", "Of these, the runs added for a study of the band edges with spin–orbit coupling (methods run: r²SCAN, r²SCAN+SOC) used 16 vCPU-minutes.", "A calculation may also rest on runs that weren't added for it."]}}